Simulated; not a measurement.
{"formula": "NaAu(IO3)4", "space_group": "P1", "property": "point defect", "of": {"defect": "F on O's site", "site": ["O", "1a", 0.8456, 0.3395, 0.5509]}, "method": {"name": "r²SCAN supercell at one k-point, searched from several starting structures in PBEsol, relaxed in VASP, given its energies by single points in our DFT code, corrected for its size, and set against HSE06's band edges", "program": "VASP 6.6.1 for the supercells' structures, with our DFT code for their energies, our DFT code for the band edges and the permittivity, and pydefect 0.10.1 for the correction", "known_error": "Twenty donors' levels were 0.15 eV from measured ones on average, but the seven deeper than 0.1 eV were 0.4 off and the worst 1.4; formation energies were 0.5 eV off for Schottky and Frenkel pairs, nearly all in halides, and a like calculation of neutral oxygen vacancies was 0.8 eV off. All those tests but the oxygen vacancies' had VASP's energies for the supercells, and not our DFT code's. The cells weren't relaxed again in our DFT code, which would usually change the energies only slightly. A capture's relaxation and emission peak are more sensitive to that."}, "notes": ["The remaining notes are on the crystal's structure and ground state.", "A real form can lie above another if it is made at high pressure or temperature. DFT can also misrank two forms, as r²SCAN puts rutile above anatase, and hcp Co above bcc.", "In our tests on compounds of Rh, Ir, Pd, Pt or Au with oxygen or a halogen, the gap in r²SCAN was typically 30 to 50% narrower than HSE06's, which may itself be too wide."], "structure": {"cell": {"a": 5.56, "b": 7.022, "c": 8.223, "alpha": 106.17, "beta": 95.71, "gamma": 110.17}, "sites": [["Na", "1a", -0.0083, -0.007, 0.0094], ["Au", "1a", 0.2297, 0.0044, 0.464], ["I", "1a", 0.3263, 0.6311, 0.1607], ["I", "1a", 0.331, 0.7065, 0.6967], ["I", "1a", 0.6397, 0.3518, 0.8476], ["I", "1a", 0.708, 0.3058, 0.3309], ["O", "1a", 0.0369, 0.382, 0.0881], ["O", "1a", 0.089, 0.7833, 0.5749], ["O", "1a", 0.1112, 0.7863, 0.2296], ["O", "1a", 0.1803, 0.7228, 0.8811], ["O", "1a", 0.3134, 0.233, 0.691], ["O", "1a", 0.3508, 0.2209, 0.3452], ["O", "1a", 0.4657, 0.6452, 0.3725], ["O", "1a", 0.4893, 0.3127, 0.0283], ["O", "1a", 0.6051, 0.9645, 0.7715], ["O", "1a", 0.6492, 0.6214, 0.8821], ["O", "1a", 0.7081, 0.046, 0.221], ["O", "1a", 0.8456, 0.3395, 0.5509]], "relaxed_in": "r²SCAN", "starting_structure": "a measured one from the Crystallography Open Database"}, "values": {"host_band_gap_eV": 3.6, "stable_charges": [1, 0, -1], "transition_levels": [{"charges": "+1/0", "above_valence_band_eV": 2.66, "below_conduction_band_eV": 0.93}, {"charges": "0/-1", "above_valence_band_eV": 2.84, "below_conduction_band_eV": 0.76}], "formation_energy_with_fermi_level_at_valence_band_top_eV": {"+1": -1.43, "0": 1.23, "-1": 4.07}, "formation_energy_with_fermi_level_in_mid_gap_eV": 0.37, "growth_for_these_energies": {"chemical_potentials_from_elements_at_0_K_eV": {"F": -2.13, "O": 0.0}, "in_equilibrium_with": ["solid Au₂O₃ from the Materials Project", "solid NaIO₃ from the Materials Project", "solid NaIO₂F₂ from the Materials Project"]}, "unpaired_electrons": {"+1": 0, "0": 1, "-1": 0}, "capture_of_a_carrier": {"charge_before": 0, "captures": "hole", "zero_phonon_line_eV": 2.66, "relaxation_energy_eV": null, "mean_phonon_energy_meV": null, "huang_rhys_factor": null, "classical_barrier_to_nonradiative_capture_eV": null, "emission_peak_if_radiative_eV": null, "emission_width_at_300_K_eV": null}}, "ground_state": {"method": "r²SCAN", "program": "our DFT code", "energy_above_hull_meV_per_atom": 7, "magnetic_order": "none"}, "notes_on_the_results": {"notes": ["Charges from +1 to −1 were calculated, in a supercell of 72 atoms whose images lie 10.4 Å apart. There, at one mean-value k-point, away from Γ, VASP relaxed 13 defect structures with PBEsol, and then, with r²SCAN, the best at each charge that the defect held. A relaxation stops, often at its first step in the second functional, once it is predicted to gain under 4 meV more in the first or 8 meV in the second, and that gain is counted. One that runs out of steps may have up to 50 meV left. The size correction (after Kumagai and Oba) uses a static permittivity of 7.1 to 10.3 by axis. Of three sites it is on the one that is lowest at a charge of +1, by 0.23 and 0.67 eV in PBEsol. Its other charges were started only there, and on another site its levels may differ. Of the twelve sites that O has, only three were calculated.", "Aligned by the mean electrostatic potential, HSE06's valence-band top lies 0.65 eV below r²SCAN's, and its conduction-band bottom 0.41 eV above r²SCAN's, whose gap is 2.53 eV with the supercell's settings. These values leave out spin–orbit coupling, which hardly changes the ground state's gap. Unless it is said below, a deep level stays put while those edges move, so its depth changes by that edge's shift.", "The formation energies and levels are from single points in our DFT code with r²SCAN, at the same k-point, on the structures that VASP relaxed: the perfect cell's and the defect's at charges of +1, 0 and −1. The elements' energies are our DFT code's too, as the chemical potentials are. The structures, the spins, the orbitals that decide which states count and the relaxation that follows a capture are VASP's. So are r²SCAN's own gap and band edges above, and the energy by which the perfect crystal traps a carrier, which therefore compares only roughly with the energies here.", "At a charge of +1, it has 1 I at 2.01 Å, where O had 1 I at 1.81 Å. At a charge of 0, with one unpaired electron and 54% of the atoms' spin on one Au, it has 1 I at 2.03 Å, where O had 1 I at 1.81 Å. At a charge of −1, it has 3 I at 2.40 to 2.49 Å and 4 O at 2.58 to 2.88 Å, where O had 1 I at 1.81 Å and 1 O at 2.80 Å, and lies 0.8 Å off the site, and one I atom has moved 0.9 Å off its site.", "By these energies the crystal can't form from I₂ and O₂ at 1000 K and 1 bar (−1.06 eV for I and −1.10 eV for O), so the growth that needs the least of those gases is taken, whether or not it is the best.", "At a charge of 0 the defect can capture a hole from the valence-band top, which frees 2.66 eV. The energy that the atoms then give to phonons is too sensitive to the small forces that were left on the initial structure, so it isn't given, and nor is what follows from it. Any error in HSE06's gap passes into these energies. The hole is taken from its band's edge, though by this method it first traps itself in this crystal, by 0.58 eV, which would lower the zero-phonon line by as much.", "With the Fermi level less than 1.43 eV above the valence-band top its energy is below zero, so it would form until it had pushed the Fermi level back.", "By this method, the last electron at a charge of −1 is bound hardly more deeply, if at all, than one that traps itself in the perfect crystal, which gains 0.87 eV with its self-interaction avoided. So it may belong or pass to the host, and that charge may not be stable. The charge 0 is stable by only 0.09 eV, which is within this method's error, so it may not be stable at all. Only the nearest neighbours are listed, so longer bonds may be left out. HSE06 often makes so wide a gap too narrow, by a few tenths of an eV or, in the widest, by over 2 eV, so levels may lie further from one edge or both than is given, and one just inside the true gap may be missed. The edges' error also passes into the formation energies of charged states, and of those with a shallow or localised carrier.", "The remaining notes are on the crystal's structure and ground state.", "The crystal lies 7 meV per atom above another structure of this formula, a measured one (COD 4336341) in space group P2_1/c."]}, "run_times": {"this_property": ["Our DFT code, r²SCAN single point (18 atoms, 48 k-points): 43 s on 4 vCPUs (Intel Xeon).", "Our DFT code, HSE06 single point with band energies (18 atoms, 48 k-points, bands at 5 k-points): 3.5 min on 16 vCPUs (AMD EPYC).", "Our DFT code, r²SCAN single point with band energies (18 atoms, 72 k-points, bands at 4 k-points): 12 s on 16 vCPUs (AMD EPYC).", "Our DFT code, r²SCAN DFPT Γ-point phonons, permittivity and Born charges with their ground state (18 atoms, 60 k-points, further k-points of its own for the field's response): 1.8 min on 16 vCPUs (AMD EPYC).", "pydefect, finite-size charge corrections, 14 runs: 2 to 4 s each on 4 vCPUs (AMD EPYC), summing to 44 s.", "Our DFT code, r²SCAN single point, 4 runs (72 atoms, 1 k-point): from 50 s (charged cell) to 2.1 min (spin-polarised) on 4 vCPUs (Intel Xeon), summing to 5.8 min.", "Its runs, timed or not, include those on the perfect crystal, and any on an element, but not those behind its hull of competing phases."]}}